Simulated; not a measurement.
{"formula": "Zr6As2N", "space_group": "C2/m", "property": "relaxed structure and formation energy", "method": {"name": "r²SCAN", "program": "dft", "known_error": "On compounds other than oxides and halides in our tests, it missed measured formation enthalpies by 0.06 eV per atom and volumes by 1.6% on average. Its competing phases and elements may have used any of our builds. Put on one zero, their energies agreed within 0.13 meV per atom in nine of ten, but about one magnetic run in fifty ended in another state."}, "notes": ["A learned potential took the relaxation's first steps, and DFT finished it. No distortion of lower symmetry was looked for, except any that an order of spins or orbitals brings, so the crystal may be unstable against one.", "The hull is built from a list of measured and predicted phases of these elements, in the same method. Most of those were relaxed by a learned potential and then loosely by DFT, which in a few left the potential's cell as it was.", "In our tests the cohesive energies of 22 transition metals missed by 0.4 eV per atom on average, and a compound carries its elements' errors in proportion.", "The states at the Fermi level are averaged over about 0.1 eV.", "A label such as Zr1 counts that element's sites, in the structure's order.", "The formation energy is relative to ω-Zr (lower in r²SCAN than its usual form), black As (not its usual form) and N₂ molecules.", "Our list of phases has no other structure of this formula, so none was compared."], "structure": {"cell": {"a": 10.933, "b": 3.552, "c": 8.629, "beta": 91.12}, "sites": [["Zr", "4i", 0.0571, 0, 0.7512], ["Zr", "4i", 0.3619, 0, 0.5514], ["Zr", "4i", 0.3683, 0, 0.9555], ["As", "4i", 0.2451, 0, 0.2502], ["N", "2a", 0, 0, 0]], "relaxed_in": "r²SCAN", "before_relaxation": {"source": "a calculated one from the Alexandria database", "space_group": "C2/m", "cell": {"a": 10.943, "b": 3.571, "c": 8.668, "beta": 91.19}, "sites": [["Zr", "4i", 0.0556, 0, 0.7503], ["Zr", "4i", 0.3622, 0, 0.5515], ["Zr", "4i", 0.368, 0, 0.9552], ["As", "4i", 0.2453, 0, 0.2506], ["N", "2a", 0, 0, 0]]}}, "values": {"formation_energy_eV_per_atom": -1.152, "energy_above_hull_meV_per_atom": 26, "cohesive_energy_eV_per_atom": 6.12, "band_gap_eV": 0.0, "states_at_fermi_level_per_eV_per_atom": 0.56, "unenhanced_sommerfeld_coefficient_mJ_per_K2_per_mol_of_atoms": 1.33, "density_g_per_cm3": 7.05, "volume_Å3_per_atom": 18.61, "magnetic_order": "none", "dimensions_of_bonding": 3, "is_polar": false, "nearest_neighbours_Å": {"Zr–N": 2.25, "Zr–As": 2.74}, "neighbours": {"Zr1": "1 N at 2.25 Å, 3 As (2 at 2.80 and 1 at 3.30 Å) and 12 Zr at 3.18 to 3.80 Å", "Zr2": "3 As (2 at 2.74 and 1 at 2.87 Å) and 11 Zr at 3.14 to 3.78 Å", "Zr3": "2 N at 2.31 Å (100° apart), 3 As (2 at 2.78 and 1 at 2.90 Å) and 10 Zr at 2.97 to 3.55 Å", "As": "9 Zr (8 at 2.74 to 2.90 and 1 at 3.30 Å)", "N": "6 Zr (2 at 2.25 and 4 at 2.31 Å) [NZr₆ octahedron, angles 80 to 100°]"}, "lowest_mixture_of_other_formulas": [{"formula": "Zr3AsN", "space_group": "Cmcm", "share_of_atoms": 0.556, "formation_energy_eV_per_atom": -1.454, "structure_is_from": "Alexandria"}, {"formula": "Zr3As", "space_group": "P4_2/n", "share_of_atoms": 0.444, "formation_energy_eV_per_atom": -0.834, "structure_is_from": "the Materials Project"}], "energy_above_that_mixture_meV_per_atom": 26}, "notes_on_the_results": {"notes": ["Through its 3 As and 1 N, Zr1 shares edges with 6 Zr, and corners with 17 Zr (Zr–As/N–Zr 64 to 180°). Through its 3 As, Zr2 shares edges with 4 Zr, and corners with 16 Zr (Zr–As–Zr 64 to 140°). Through its 3 As and 2 N, Zr3 shares edges with 11 Zr, and corners with 12 Zr (Zr–N/As–Zr 119 to 180°).", "No lower state came from starting with parallel or opposed spins."]}, "run_times": {"relaxation_and_ground_state": ["The learned potential PET-MAD, first guess at the structure, which DFT may not use (9 atoms): 15 s on 4 vCPUs (Intel Xeon).", "r²SCAN single point, 6 runs (9 atoms): from 10 s (192 k-points, light settings) to 34 s (192 k-points, spin-polarised, light settings) on 4 vCPUs (AMD EPYC), summing to 2.1 min.", "r²SCAN single point, 5 runs: from 9 s (9 atoms, 576 k-points) to 22 s (18 atoms, 96 k-points, spin-polarised, light settings) on 16 vCPUs (AMD EPYC), summing to 82 s.", "r²SCAN relaxation (9 atoms, 288 k-points, 6 steps): 13 s on 16 vCPUs (AMD EPYC).", "r²SCAN single point with band energies (9 atoms, 288 k-points, bands at 348 k-points): 14 s on 16 vCPUs (AMD EPYC).", "Together these used 39 vCPU-minutes."]}}